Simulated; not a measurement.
{"formula": "Nb3Sn", "space_group": "Pm-3n", "property": "relaxed structure and ground state", "method": {"name": "PBE+D3", "program": "dft", "in_general": "The crystal is relaxed with density functional theory in a plane-wave PAW code, using PBE+D3, with spin. That is PBE, a GGA functional, with the D3(BJ) correction for dispersion forces. DFT starts from a learned potential's guess (PET-MAD or PET-OMat) where that lies near the starting structure, and from the starting structure too where the guess goes far. A few collinear magnetic orders are tried wherever a moment survives, and the relaxation keeps the starting symmetry unless such an order lowers it. All this is at 0 K, for perfectly ordered crystals, without zero-point energy, spin–orbit coupling or a Hubbard U."}, "structure": {"cell": {"a": 5.255}, "sites": [["Nb", "6c", 0.25, 0, 0.5], ["Sn", "2a", 0, 0, 0]], "relaxed_in": "PBE+D3", "starting_structure": "a measured one from the Crystallography Open Database", "before_relaxation": {"space_group": "Pm-3n", "cell": {"a": 5.289}, "sites": [["Nb", "6c", 0.25, 0, 0.5], ["Sn", "2a", 0, 0, 0]]}}, "values": {"volume_Å3_per_atom": 18.14, "density_g_per_cm3": 9.09, "formation_energy_eV_per_atom": -0.205, "band_gap_eV": 0.0, "magnetic_order": "none"}, "measured": ["Measured at an unlisted temperature: a = 5.289 Å (Transactions of the Metallurgical Society of AIME 230, 1494, 1964; COD 1523423). The relaxed volume is 1.9% smaller."], "notes_on_the_results": {"notes": ["Relaxed Nb₃Sn: space group Pm-3n, 8 atoms in the primitive cell, 18.14 Å³ per atom, 9.09 g/cm³", "Neighbours: Nb has 10 Nb (2 at 2.63 and 8 at 3.22 Å) and 4 Sn at 2.94 Å. Sn has 12 Nb at 2.94 Å [icosahedron].", "Formation energy: −0.205 eV per atom, from bcc Nb (space group Im-3m) and white Sn (space group I4_1/amd; PBE+D3 puts this form 49 meV per atom lower than grey Sn).", "Magnetism: no moments. No lower state came from starting with parallel or opposed spins.", "Band gap (PBE+D3): none, so it is a metal. The density of states at the Fermi level, averaged over about 0.1 eV, is 1.85 per eV per atom."]}, "run_times": {"this_calculation": ["The learned potential PET-MAD, first guess at the structure, which DFT may not use (8 atoms): 15 s on 4 vCPUs (AMD EPYC).", "PBE+D3 single point, 11 runs: from 2 s (8 atoms, 256 k-points, light settings) to 36 s (16 atoms, 128 k-points, spin-polarised, light settings) on 4 vCPUs (AMD EPYC), summing to 2.7 min.", "PBE+D3 relaxation (8 atoms, 256 k-points, 5 steps): 8 s on 4 vCPUs (AMD EPYC).", "PBE+D3 single point with band energies, 2 runs (8 atoms, 500 k-points, bands at 78 k-points): 6 to 8 s each on 4 vCPUs (AMD EPYC).", "s-dftd3, D3 dispersion energies at several volumes (8 atoms): 1 s on 4 vCPUs (AMD EPYC).", "Together these used 13 vCPU-minutes."]}}